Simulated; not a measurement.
{"formula": "Sc8Ni2Al", "space_group": "C2/m", "property": "relaxed structure and formation energy", "method": {"name": "r²SCAN", "program": "dft", "known_error": "On alloys and other crystals with few anions or none in our tests, it missed measured formation enthalpies by 0.05 eV per atom and volumes by 1.5% on average. Its competing phases and elements may have used any of our builds. Put on one zero, their energies agreed within 0.13 meV per atom in nine of ten, but about one magnetic run in fifty ended in another state."}, "notes": ["A learned potential took the relaxation's first steps, and DFT finished it. No distortion of lower symmetry was looked for, except any that an order of spins or orbitals brings, so the crystal may be unstable against one.", "The hull is built from a list of measured and predicted phases of these elements, in the same method. Most of those were relaxed by a learned potential and then loosely by DFT, which in a few left the potential's cell as it was.", "In our tests the cohesive energies of 22 transition metals missed by 0.4 eV per atom on average, and a compound carries its elements' errors in proportion.", "The states at the Fermi level are averaged over about 0.1 eV.", "A label such as Sc1 counts that element's sites, in the structure's order.", "The formation energy is relative to hcp Sc (ferromagnetic in r²SCAN, unlike the real metal; the moments lower that metal by about 40 meV per Sc atom), ferromagnetic fcc Ni and fcc Al.", "Our list of phases has no other structure of this formula, so none was compared.", "r²SCAN can give a metal moments that are too large, or that the real one lacks, and can choose the wrong order."], "structure": {"cell": {"a": 16.444, "b": 3.299, "c": 8.665, "beta": 99.84}, "sites": [["Sc", "4i", 0.1605, 0, 0.5129], ["Sc", "4i", 0.1755, 0, 0.8913], ["Sc", "4i", 0.3616, 0, 0.8147], ["Sc", "4i", 0.4732, 0, 0.3105], ["Ni", "4i", 0.2603, 0, 0.277], ["Al", "2a", 0, 0, 0]], "relaxed_in": "r²SCAN", "before_relaxation": {"source": "a calculated one from the Alexandria database", "space_group": "C2/m", "cell": {"a": 16.576, "b": 3.321, "c": 8.557, "beta": 100.11}, "sites": [["Sc", "4i", 0.1552, 0, 0.5072], ["Sc", "4i", 0.1779, 0, 0.8872], ["Sc", "4i", 0.3628, 0, 0.8183], ["Sc", "4i", 0.4749, 0, 0.3053], ["Ni", "4i", 0.2581, 0, 0.2844], ["Al", "2a", 0, 0, 0]]}}, "values": {"formation_energy_eV_per_atom": -0.225, "energy_above_hull_meV_per_atom": 74, "cohesive_energy_eV_per_atom": 4.33, "band_gap_eV": 0.0, "states_at_fermi_level_per_eV_per_atom": 0.81, "unenhanced_sommerfeld_coefficient_mJ_per_K2_per_mol_of_atoms": 1.91, "density_g_per_cm3": 3.61, "volume_Å3_per_atom": 21.05, "magnetic_order": "antiferromagnetic", "kind_of_order_is_decided_in_this_method": true, "net_moment_μB_per_formula_unit": 0.0, "dimensions_of_bonding": 3, "is_polar": false, "nearest_neighbours_Å": {"Sc–Ni": 2.55, "Sc–Al": 3.04, "Sc–Sc": 3.09}, "neighbours": {"Sc1": "3 Ni (2 at 2.63 and 1 at 2.83 Å) and 11 Sc at 3.25 to 3.67 Å", "Sc2": "2 Ni at 2.55 Å (81° apart), 10 Sc at 3.18 to 3.30 Å and 1 Al at 3.19 Å", "Sc3": "2 Ni at 2.61 Å (78° apart), 2 Al at 3.04 Å and 8 Sc at 3.09 to 3.30 Å [distorted cuboctahedron]", "Sc4": "10 Sc at 3.09 to 3.67 Å, 2 Al at 3.25 Å and 1 Ni at 3.46 Å", "Ni": "7 Sc at 2.55 to 2.83 Å", "Al": "10 Sc (4 at 3.04, 2 at 3.19 and 4 at 3.25 Å) and 2 Al at 3.30 Å [cuboctahedron]"}, "shortest_distances_of_other_pairs_Å": {"Ni–Ni": 3.3}, "lowest_mixture_of_other_formulas": [{"formula": "Sc6Ni2Al", "space_group": "Immm", "share_of_atoms": 0.818, "formation_energy_eV_per_atom": -0.366, "structure_is_from": "Alexandria"}, {"formula": "Sc", "share_of_atoms": 0.182}], "energy_above_that_mixture_meV_per_atom": 74}, "run_times": {"relaxation_and_ground_state": ["The learned potential PET-OMat, first guess at the structure, which DFT may not use (11 atoms): 9 s on 4 vCPUs (AMD EPYC).", "r²SCAN single point, 2 runs (11 atoms): 11 s (150 k-points, light settings) and 37 s (60 k-points, spin-polarised) on 4 vCPUs (AMD EPYC).", "r²SCAN single point, 30 runs (spin-polarised): from 9 s (11 atoms, 150 k-points, light settings) to 1.8 min (22 atoms, 80 k-points, light settings) on 16 vCPUs, summing to 20 min.", "r²SCAN relaxation (11 atoms, 192 k-points, spin-polarised, 6 steps): 38 s on 16 vCPUs (AMD EPYC).", "r²SCAN single point with band energies (22 atoms, 240 k-points, bands at 157 k-points, spin-polarised): 87 s on 16 vCPUs (AMD EPYC).", "Together these used 5.9 vCPU-hours."]}}